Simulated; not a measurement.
{"formula": "C14H16Cl2PtS2", "space_group": "P-1", "property": "effective masses", "method": {"name": "r²SCAN+rVV10 without spin–orbit coupling or phonons, as the bare bands' conductivity masses, averaged over each edge's carriers at 300 K", "program": "The DFT code and BoltzTraP2 26.3.1"}, "notes": ["A carrier's mass is the harmonic mean over directions.", "The distance to the next band is the least at one k-point, among the states within 0.1 eV of the edge.", "A density-of-states mass gives the effective density of states at 300 K, and can lie under the conductivity mass where a band isn't parabolic.", "Spin–orbit coupling on its heavy atoms can change the masses markedly.", "Values are capped at 50 mₑ. A heavier mass is only rough, and the interpolation's noise can make it far too light.", "Coordinates of k are in the reciprocal axes of the conventional cell.", "The remaining notes are on the crystal's structure and ground state.", "In a crystal of molecules, the gap in r²SCAN+rVV10 was typically 35 to 45% narrower than by G₀W₀ in our tests.", "With spin–orbit coupling a gap in r²SCAN+rVV10 is usually too narrow, so it needn't be nearer the real one than the gap without."], "structure": {"cell": {"a": 6.66, "b": 7.894, "c": 8.426, "alpha": 88.67, "beta": 72.68, "gamma": 66.17}, "sites": [["Pt", "1a", 0, 0, 0], ["C", "2i", 0.0248, 0.4196, 0.1977], ["C", "2i", 0.0348, 0.2736, 0.7111], ["C", "2i", 0.0843, 0.5696, 0.1712], ["C", "2i", 0.1519, 0.573, 0.6598], ["C", "2i", 0.2105, 0.2653, 0.5675], ["C", "2i", 0.2679, 0.4169, 0.5421], ["C", "2i", 0.3327, 0.8211, 0.2522], ["H", "2i", 0.1152, 0.2971, 0.1062], ["H", "2i", 0.1983, 0.6904, 0.6417], ["H", "2i", 0.2193, 0.5666, 0.0594], ["H", "2i", 0.3006, 0.1433, 0.4759], ["H", "2i", 0.3331, 0.7925, 0.3792], ["H", "2i", 0.4018, 0.4119, 0.4288], ["H", "2i", 0.4033, 0.9236, 0.2118], ["H", "2i", 0.4313, 0.6943, 0.1656], ["S", "2i", 0.034, 0.9233, 0.2586], ["Cl", "2i", 0.3894, 0.8358, 0.859]], "relaxed_in": "r²SCAN+rVV10", "starting_structure": "a measured one from the Crystallography Open Database"}, "values": {"electron_mass_mₑ": 3.2, "electron_masses_by_direction_mₑ": {"at 22° from the normal to the bc plane": 1.9, "at 10° from [01−1]": 2.8, "at 8° from [111]": 17}, "electron_density_of_states_mass_mₑ": 5.0, "effective_density_of_conduction_states_at_300_K_per_cm3": 2.8e+20, "conduction_bottom_at": "near k = (0.29, 0.26, 0.21)", "distance_to_the_next_conduction_band_eV": 0.77, "hole_mass_mₑ": 49, "hole_masses_by_direction_mₑ": {"at 3° from a": 21, "at 15° from the normal to the ac plane": "over 50", "at 21° from c": "over 50"}, "hole_density_of_states_mass_mₑ": 16, "effective_density_of_valence_states_at_300_K_per_cm3": 1.6e+21, "valence_top_at": "zone-boundary point k = (0.5, 0, 0)", "distance_to_the_next_valence_band_eV": 0.39}, "ground_state": {"method": "r²SCAN+rVV10", "program": "dft", "energy_above_hull_meV_per_atom": 126, "magnetic_order": "none"}, "notes_on_the_results": {"notes": ["Holes, whose edge lies at the zone-boundary point k = (0.5, 0, 0): 21.4 mₑ at 3° from a, 89 at 15° from the normal to the ac plane and 330 at 21° from c, with a harmonic mean of 49.3. Their density-of-states mass, with all bands and valleys, is 16.0 mₑ. At the edge's own wavevector, the next band lies 0.42 eV lower. Among the states within 0.1 eV of the edge, that vertical distance falls to about 0.39 eV."], "on_the_method": {"known_error": "We have no test on crystals of molecules or on bands as narrow as its electrons' and holes', whose masses depend strongly on the functional, and whose real carriers often hop as small polarons."}}, "run_times": {"this_property": ["r²SCAN+rVV10 single point with band energies, 6 runs (35 atoms, 36 k-points): from 8 s (bands at 1 k-point) to 26 s (bands at 292 k-points) on 16 vCPUs (Intel Xeon), summing to 1.9 min.", "BoltzTraP2, band interpolation and Boltzmann transport (35 atoms, 3 bands, 556 irreducible k-points): 5 s on 4 vCPUs (Intel Xeon).", "Together these used 31 vCPU-minutes."]}}